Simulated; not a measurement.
{"formula": "Ca2CuO3", "space_group": "Immm", "property": "lattice thermal conductivity", "of": {"temperature_K": 300}, "method": {"name": "the phonons' Boltzmann equation with three-phonon, four-phonon and isotope scattering but none by spins, and wave-like tunnelling between branches, on forces from r²SCAN", "program": "The DFT code, phono3py 4.13 and FourPhonon 1.3, with our own scripts for the force constants", "known_error": "In our test of r²SCAN near 300 K on 44 crystals that are bonded in three dimensions, it lay typically 13% above single crystals' measured values and 50% above polycrystals', and one in ten was off by a factor of 2. None of those was a metal or a magnet, or held hydrogen."}, "notes": ["The conductivity is a mean over directions, for the perfect lattice as it is at 0 K, whether or not that survives to this temperature.", "The force constants were fitted to the forces in 76 randomly displaced supercells, with Born charges found by perturbation theory with PBEsol+U, on the crystal as relaxed in that.", "The strongest bonds set the cubic forces' share, which says little of a loosely held atom.", "The carriers' medians are weighted by the heat that each mode carries, and that of the free path needn't be the product of the other two. These medians follow whichever modes still carry the heat, so more scattering can raise them.", "Branches are counted from the lowest at each wavevector.", "The phonons' mesh has 1,950 wavevectors, and a listed mode's share of the heat is that of all its equivalent wavevectors together. The modes nearest Γ also stand for the longer waves that the mesh misses, so their shares, and those of the lowest frequencies, depend on the mesh.", "Tunnelling between branches is in the conductivity, and is left out of the shares of the heat and of the medians. Tunnelling isn't calculated again for any figure in grains, with one isotope or without four-phonon scattering.", "The grains' walls are taken to scatter every phonon.", "The heat capacity and the diffusivity too are the vibrations' alone.", "Wavevectors q are in the reciprocal axes of the conventional cell.", "The remaining notes are on the crystal's structure and ground state.", "r²SCAN can choose the wrong magnetic order, or give one to a crystal that really has none."], "caution": "The crystal's structure or ground state is in some doubt; see the notes after the results.", "values": {"conductivity_W_per_m_K": 10, "conductivity_by_axis_W_per_m_K": {"a": 8.9, "b": 12, "c": 9.4}, "isotopically_pure_conductivity_W_per_m_K": 10, "conductivity_in_100_nm_grains_W_per_m_K": 7.3, "lattice_thermal_diffusivity_mm2_per_s": 3.6, "isochoric_heat_capacity_MJ_per_m3_K": 2.77, "heat_carriers": {"median_free_path_nm": 19, "median_speed_km_per_s": 3.8, "median_lifetime_ps": 4.7, "percent_of_heat_capacity_that_carries_half_the_heat": 1.9}, "frequency_below_which_heat_is_carried_cm-1": {"50%": 111, "90%": 272}, "percent_of_heat_by_frequency_cm-1": {"0 to 50": 18, "50 to 100": 24, "100 to 150": 23, "150 to 200": 13, "200 to 250": 8, "250 to 300": 6, "300 to 350": 3, "over 350": 4}, "percent_of_heat_by_branch": {"1": 14, "2": 32, "3": 25, "4": 3, "5": 5, "6": 3, "7 to 18": 18}, "modes_that_carry_the_most_heat": [{"branch": 2, "at": "q = (0, 0, 1/5)", "equivalent_wavevectors": 2, "frequency_cm-1": 28, "speed_km_per_s": 5.0, "lifetime_ps": 210, "percent_of_heat": 4.6}, {"branch": 2, "at": "q = (0, 1/13, 0)", "equivalent_wavevectors": 2, "frequency_cm-1": 35, "speed_km_per_s": 5.1, "lifetime_ps": 110, "percent_of_heat": 3.4}, {"branch": 3, "at": "q = (0, 1/13, 1/5)", "equivalent_wavevectors": 4, "frequency_cm-1": 74, "speed_km_per_s": 8.3, "lifetime_ps": 21, "percent_of_heat": 2.7}, {"branch": 3, "at": "q = (1/15, 1/13, 1/5)", "equivalent_wavevectors": 8, "frequency_cm-1": 79, "speed_km_per_s": 7.6, "lifetime_ps": 9.6, "percent_of_heat": 1.9}, {"branch": 3, "at": "q = (1/15, 0, 0)", "equivalent_wavevectors": 2, "frequency_cm-1": 45, "speed_km_per_s": 6.3, "lifetime_ps": 26, "percent_of_heat": 1.3}, {"branch": 3, "at": "q = (0, 0, 1/5)", "equivalent_wavevectors": 2, "frequency_cm-1": 44, "speed_km_per_s": 7.9, "lifetime_ps": 23, "percent_of_heat": 1.3}, {"branch": 3, "at": "q = (0, 1/13, 0)", "equivalent_wavevectors": 2, "frequency_cm-1": 54, "speed_km_per_s": 7.9, "lifetime_ps": 16, "percent_of_heat": 1.2}, {"branch": 1, "at": "q = (1/15, 1/13, 0)", "equivalent_wavevectors": 4, "frequency_cm-1": 41, "speed_km_per_s": 4.5, "lifetime_ps": 30, "percent_of_heat": 1.2}], "heat_capacity_weighted_anharmonic_linewidth_percent_of_frequency": 2.0, "cubic_forces_at_classical_thermal_displacements_percent_of_harmonic": 16, "four_phonon_percent_of_heat_carrying_phonons_scattering": 8, "tunnelling_percent_of_conductivity": 3}, "structure": {"cell": {"a": 3.248, "b": 3.774, "c": 12.141}, "sites": [["Ca", "4i", 0, 0, 0.3504], ["Cu", "2a", 0, 0, 0], ["O", "2d", 0.5, 0, 0.5], ["O", "4i", 0, 0, 0.1604]], "relaxed_in": "r²SCAN", "starting_structure": "a measured one from the Crystallography Open Database"}, "ground_state": {"method": "r²SCAN", "program": "dft", "energy_above_hull_meV_per_atom": 0, "magnetic_order": "antiferromagnetic"}, "notes_on_the_results": {"notes": ["The forces are those of its antiferromagnetic order at 0 K. Its spins then have less symmetry than the crystal, so the fit averages the force constants over their domains, and misses the harmonic forces by 1.1%. Heat that the spins carry is left out, and so is their scattering of phonons. In our test at 300 K, MnF₂, MnO and MnTe, and NiO and Fe₂O₃ with a U, came out at 0.7 to 1.4 times their measured conductivities, but Cr₂O₃ at 3.4 times.", "The conductivity would be 11% higher without four-phonon scattering, and 2% lower in the relaxation-time approximation.", "Our own correction for the longest sound waves, which phono3py's mesh samples poorly, gives 9% of the conductivity.", "A separate calculation of its harmonic spectrum, by frozen waves, found no imaginary mode at its own wavevectors.", "The remaining notes are on the crystal's structure and ground state.", "Without a U, the gap in r²SCAN of a compound with moments on an open d shell can be several times too narrow."]}, "run_times": {"this_property": ["Drawing of randomly displaced supercells: 1 s on 4 vCPUs (AMD EPYC).", "r²SCAN single point, 80 runs (spin-polarised): from 25 s (36 atoms, 12 k-points) to 3.2 min (60 atoms, 16 k-points) on 16 vCPUs, summing to 95 min.", "PBEsol+U single point, 4 runs (12 atoms, spin-polarised): from 7 s to 25 s (both of those: 60 k-points) on 4 vCPUs, summing to 52 s.", "PBEsol+U single point (12 atoms, 288 k-points, spin-polarised): 18 s on 16 vCPUs (AMD EPYC).", "PBEsol+U search for the lowest filling of the orbitals, 2 runs (12 atoms, 20 k-points, spin-polarised, light settings): 2 to 3 s each on 4 vCPUs (AMD EPYC).", "PBEsol+U relaxation (12 atoms, 60 k-points, spin-polarised, 6 steps): 87 s on 4 vCPUs (Intel Xeon).", "PBEsol+U single point with band energies, 3 runs (12 atoms, 288 k-points, spin-polarised): from 6 s (bands at 9 k-points) to 38 s (bands at 151 k-points) on 16 vCPUs, summing to 51 s.", "PBEsol+U DFPT permittivity and Born charges with their ground state (12 atoms, 108 k-points, 432-point k-mesh for the field's response in a reduced basis, spin-polarised): 2.0 min on 16 vCPUs (AMD EPYC).", "phono3py and FourPhonon, phonon Boltzmann transport with three-phonon scattering and randomly sampled four-phonon processes, after a fit of force constants to given forces (6 atoms, 1,950 three-phonon q-points): 3.8 min on 16 vCPUs (Intel Xeon).", "Together these used 27 vCPU-hours."]}}